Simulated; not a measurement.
{"formula": "BaAg2SnTe3S", "space_group": "P1", "property": "Mössbauer parameters", "of": {"nucleus": "119Sn"}, "method": {"name": "r²SCAN+rVV10", "program": "dft", "known_error": "In our tests its isomer shifts missed 27 measured ones by 0.12 mm/s on average, and its splittings were typically a quarter off, and too large for tin(II)."}, "notes": ["The parameters are for atoms at rest. Velocities are for the γ ray of 23.87 keV. The splitting has the sign of eQVzz, for the excited level's tabulated quadrupole moment Q of −132 mb (Stone, IAEA, INDC(NDS)-0833, 2021).", "The isomer shift is against CaSnO₃ or SnO₂, from the density at the nucleus by a straight line that is fitted to the measured shifts of 27 sites. How well it ranks similar crystals hasn't been tested.", "Spin–orbit coupling is left out, which can move the gradients at and beside Sn and Te. In our tests it moved some heavy elements' by next to nothing, and Bi's in Bi₂Se₃ by over half.", "The remaining notes are on the crystal's structure and ground state.", "r²SCAN+rVV10 puts Cu's and Ag's filled d levels too high, so such a compound's gap is typically 0.6 to 1.1 eV too narrow, and can close."], "caution": "The crystal's structure or ground state is in some doubt; see the notes after the results.", "values": {"sites": {"Sn": {"isomer_shift_mm_per_s": 1.78, "quadrupole_splitting_mm_per_s": -0.22, "Vzz_1e21_V_per_m2": 2.6, "asymmetry": 0.11, "Vzz_axis": "at 89° to its shortest bond (to S)"}}}, "structure": {"cell": {"a": 6.912, "b": 6.779, "c": 6.979, "alpha": 109.98, "beta": 116.33, "gamma": 101.41}, "sites": [["Ag", "1a", 0, 0, 0], ["Ag", "1a", 0.3973, 0.4236, 0.1757], ["Ba", "1a", 0.1576, 0.7306, 0.502], ["Sn", "1a", 0.7132, 0.1859, 0.5116], ["Te", "1a", 0.0961, 0.5794, 0.9205], ["Te", "1a", 0.3243, 0.2535, 0.4969], ["Te", "1a", 0.6582, 0.1785, 0.0923], ["S", "1a", 0.7365, 0.8468, 0.5468]], "relaxed_in": "r²SCAN+rVV10", "starting_structure": "a calculated one from the Open Quantum Materials Database"}, "ground_state": {"method": "r²SCAN+rVV10", "program": "dft", "energy_above_hull_meV_per_atom": 55, "magnetic_order": "none"}, "notes_on_the_results": {"notes": ["By Löwdin's projections, Sn's valence shell holds 1.33 s and 2.20 p electrons, of which the p orbital along the axis of Vzz holds 0.74 electrons, and the two across it 0.73 each on average. These counts move charge from anions to cations, so they compare only between sites with like neighbours, and to about 0.03 electron. In our tests an imbalance of under 0.2 electron followed the gradient poorly. In a few test crystals an s electron was worth about +3.6 mm/s of shift, and a p electron −0.4.", "The remaining notes are on the crystal's structure and ground state.", "The crystal's relaxation moved far from the starting structure."]}, "run_times": {"this_property": ["r²SCAN+rVV10 single point with electric field gradients (8 atoms, 180 k-points): 21 s on 16 vCPUs (AMD EPYC).", "r²SCAN+rVV10 single point (8 atoms, 180 k-points): 27 s on 16 vCPUs (AMD EPYC).", "Together these used 13 vCPU-minutes."]}}